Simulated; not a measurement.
{"formula": "SrCuBi", "space_group": "P6_3/mmc", "property": "Seebeck coefficient against doping and temperature", "of": {"carriers": "electrons"}, "method": {"name": "Boltzmann equation at a constant relaxation time, on r²SCAN's bands with spin–orbit coupling and without rVV10", "program": "The DFT code and BoltzTraP2 26.3.1", "known_error": "In our tests on six undoped semimetals at 300 K, it had the wrong sign in four, and missed the measured coefficients by 9 to 177 μV/K. In later tests with the DFT code on ScAs and WSi₂, whose bands overlap by over 1 eV, it had the right signs, and missed their small coefficients by up to 7 μV/K. Our only test on a doped crystal whose bands overlap by over 0.1 eV in r²SCAN was Cu₃SbSe₄, which is really a semiconductor, and there it missed measured coefficients by up to 340 μV/K. Our checks add no k-points between the lines that a note describes, so a value can occasionally be off by several times what they show, above all where many bands cross near an edge, as in a supercell."}, "notes": ["Each mass is that of one parabolic band with as many electrons and the same conductivity or Seebeck coefficient. Those are of the electrons alone, and count the undoped crystal's own among them.", "The values without an axis are for grains of all orientations side by side.", "While one sign of carrier conducts, the coefficient depends on how the relaxation time changes with energy, and not on its length. The second set of values has scattering in proportion to the density of states, which in doped crystals missed measurements by more, nearly always falling short, and sometimes had the wrong sign. Among undoped semimetals it had the measured sign in CoSi, NbP, NbAs, TaAs and ScAs, but on r²SCAN's bands not in Fe₂VAl.", "Doping only moves the Fermi level in the static crystal's bands, which is crude at 10²¹ per cm³. Phonon drag and polarons are left out, and whether the crystal can be so doped or so heated isn't calculated."], "caution": "Some of these results are doubtful; see the notes after them.", "values": {"net_doping_per_cm3": [1e+18, 1e+19, 1e+20, 1e+21], "seebeck_coefficient_microvolt_per_K": {"300 K": [-30, -41, -93, -80], "600 K": [-24, -32, -94, -135], "900 K": [-21, -26, -75, -161]}, "seebeck_coefficient_with_scattering_by_density_of_states_microvolt_per_K": {"300 K": [76, 82, 108, -12], "600 K": [60, 63, 86, 65], "900 K": [50, 51, 65, 93]}, "seebeck_coefficient_by_axis_microvolt_per_K": {"a": {"300 K": [-26, -37, -88, -81], "600 K": [-19, -26, -87, -132], "900 K": [-15, -20, -66, -155]}, "c": {"300 K": [-68, -79, -133, -78], "600 K": [-75, -86, -158, -154], "900 K": [-74, -82, -144, -195]}}, "conductivity_over_relaxation_time_1e18_per_ohm_m_s": {"300 K": [6.9, 7.0, 9.7, 39], "600 K": [10, 10, 12, 39], "900 K": [15, 15, 15, 39]}, "conductivity_over_relaxation_time_by_axis_1e18_per_ohm_m_s": {"a": {"300 K": [9.4, 9.6, 13, 50], "600 K": [14, 14, 16, 50], "900 K": [20, 20, 21, 49]}, "c": {"300 K": [1.8, 1.9, 3.0, 18], "600 K": [2.9, 2.9, 3.8, 17], "900 K": [4.5, 4.6, 5.2, 18]}}, "undoped_seebeck_coefficient_microvolt_per_K": {"300 K": -28, "600 K": -23, "900 K": -21}, "undoped_seebeck_coefficient_with_scattering_by_density_of_states_microvolt_per_K": {"300 K": 75, "600 K": 60, "900 K": 49}, "undoped_seebeck_coefficient_by_axis_microvolt_per_K": {"a": {"300 K": -25, "600 K": -18, "900 K": -15}, "c": {"300 K": -66, "600 K": -73, "900 K": -73}}, "undoped_conductivity_over_relaxation_time_1e18_per_ohm_m_s": {"300 K": 6.9, "600 K": 10, "900 K": 15}, "undoped_conductivity_over_relaxation_time_by_axis_1e18_per_ohm_m_s": {"a": {"300 K": 9.4, "600 K": 14, "900 K": 20}, "c": {"300 K": 1.8, "600 K": 2.9, "900 K": 4.5}}, "undoped_carriers_of_each_sign_per_cm3": {"300 K": 2.8e+19, "600 K": 5.7e+19, "900 K": 9.7e+19}, "fermi_level_above_the_conduction_band_bottom_eV": {"300 K": [-0.01, 0.0, 0.03, 0.14], "600 K": [-0.07, -0.06, -0.02, 0.12], "900 K": [-0.13, -0.12, -0.08, 0.09]}, "conductivity_mass_in_electron_masses": {"300 K": [0.49, 0.49, 0.54, 0.74], "600 K": [0.66, 0.66, 0.68, 0.77], "900 K": [0.76, 0.76, 0.76, 0.82]}, "seebeck_mass_in_electron_masses": {"300 K": [1.8, 1.8, 2.0, 3.0], "600 K": [2.6, 2.6, 2.6, 3.1], "900 K": [2.9, 2.9, 2.9, 3.0]}, "highest_power_factor_over_relaxation_time_1e10_W_per_m_K2_s": {"300 K": 25, "600 K": 70, "900 K": 100}, "doping_at_that_power_factor_per_cm3": {"300 K": 1e+21, "600 K": 1e+21, "900 K": 1e+21}, "seebeck_coefficient_at_that_power_factor_microvolt_per_K": {"300 K": -80, "600 K": -135, "900 K": -161}, "with_a_coefficient_of_at_least_100_microvolt_per_K": {"highest_power_factor_over_relaxation_time_1e10_W_per_m_K2_s": {"300 K": 17}, "doping_at_that_power_factor_per_cm3": {"300 K": 3e+20}, "seebeck_coefficient_at_that_power_factor_microvolt_per_K": {"300 K": -100}}, "overlap_of_these_bands_eV": 0.23}, "structure": {"cell": {"a": 4.61, "c": 8.85}, "sites": [["Sr", "2a", 0, 0, 0], ["Cu", "2c", "1/3", "2/3", 0.25], ["Bi", "2d", "1/3", "2/3", 0.75]], "relaxed_in": "r²SCAN+rVV10", "starting_structure": "a calculated one from the Materials Project"}, "ground_state": {"method": "r²SCAN+rVV10", "program": "dft", "energy_above_hull_meV_per_atom": 40, "magnetic_order": "none"}, "notes_on_the_results": {"notes": ["The undoped crystal's own electrons and holes change the coefficient by 10 μV/K or more up to 10²⁰ per cm³ at 300 K, up to 10²¹ at 600 K and up to 10²¹ at 900 K, and the second set's often at heavier doping and lower temperature too. Those values hang on the overlap, and on giving electrons and holes the same relaxation time. r²SCAN can close a real gap.", "The bands have an overlap of 0.23 eV, against a gap or overlap of under 0.05 eV without spin–orbit coupling. A narrow gap or an overlap can change much with the method, and these results with it.", "Within 0.3 eV of their bottom, the conduction bands have minima at M (3 valleys), at a point near k = (0.5, 0, 0.21) (6 valleys, 0.11 eV higher) and at Γ (one valley, 0.21 eV higher). Here k is in the reciprocal axes of the conventional cell. Valleys with a barrier of under 15 meV between them count as one. Where two bands cross, the interpolation can make the crossing look like a valley.", "The sums count the calculated bands' states within 1.2 eV of the band edges, with BoltzTraP2's limit on the Fermi function's argument (fd._FD_XMAX) set to 60. For the second set, our script finds the mean squared velocity at each energy in bins of 0.005 meV, on up to eight randomly shifted k-meshes.", "BoltzTraP2 interpolated the bands from 1,028 k-points that symmetry leaves distinct, and misses further points near the edges by about 2 meV. The crystal's lattice planes lie up to 8.8 Å apart, so each k-point near a band edge was put on a line of 20 across the zone, at right angles to those planes. As a check, the sums were repeated with lines of half as many, and with a Fourier series that is smoother from one line to the next, and on a coarser mesh of the interpolated bands, each time with other random shifts. That changes the given tables of Seebeck coefficients and conductivities by 3% or less, with a coefficient's size taken as at least 86 μV/K and at most 500.", "If the real crystal has a gap, even HSE06 may leave it too narrow or closed, since the structure was relaxed without one, which can move the bonds that set it.", "The undoped values hang on the overlap, and the coefficient above all on the assumption that electrons and holes have the same relaxation time. At 300, 600 and 900 K the two sets disagree even in its sign, so the bands alone don't settle it.", "The highest power factor is sought among the dopings of 10¹⁷ to 10²¹ per cm³ that give the coefficient the carriers' own sign, and leave the Fermi level within 0.5 eV of the overlap. At 300, 600 and 900 K it is still rising at one of those limits. At 300 K its coefficient is under 100 μV/K in size, so the carriers' own conduction of heat would leave a poor thermoelectric.", "The remaining notes are on the crystal's structure and ground state.", "The ground state's bands, in r²SCAN+rVV10, touch or overlap only slightly, and that functional can close a real gap."]}, "run_times": {"this_property": ["r²SCAN single point, 2 runs (6 atoms): 3 s (75 k-points) and 6 s (726 k-points) on 4 vCPUs (AMD EPYC).", "r²SCAN single point with band energies, 2 runs (6 atoms, 405 k-points): 4 s (bands at 3 k-points) and 8 s (bands at 128 k-points) on 4 vCPUs (AMD EPYC).", "r²SCAN single point with band energies (6 atoms, 405 k-points, bands at 372 k-points): 16 s on 16 vCPUs (AMD EPYC).", "r²SCAN+SOC single point with band energies, 4 runs (6 atoms, 405 k-points): from 12 s (bands at 30 k-points) to 32 s (bands at 224 k-points) on 16 vCPUs (AMD EPYC), summing to 82 s.", "r²SCAN+SOC single point with band energies, 3 runs (6 atoms, 405 k-points): from 87 s (bands at 213 k-points) to 2.6 min (bands at 212 k-points) on 4 vCPUs (Intel Xeon), summing to 6.1 min.", "BoltzTraP2, band interpolation and Boltzmann transport, 4 runs (6 atoms, 8 bands): from 37 s to 1.7 min (both of those: 1,028 irreducible k-points) on 4 vCPUs (AMD EPYC), summing to 4.7 min.", "BoltzTraP2, band interpolation and search for valleys (6 atoms, 8 bands, 397 irreducible k-points): 25 s on 4 vCPUs (AMD EPYC).", "Together these used 72 vCPU-minutes."]}}